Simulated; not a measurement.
{"title": "Selective deposition: binding and first reactions of HBpin [pinacolborane] on bare Cu(111)", "notation": "A star marks what is bound to the surface. pin is pinacolato.", "series": [{"series": "Selective deposition: HBpin [pinacolborane] on each surface", "what_changes": "the surface"}, {"series": "Selective deposition: each inhibitor on bare Cu(111)", "what_changes": "the inhibitor"}], "method": {"slab": "The slab was cut from the bulk crystal, with 4 atomic layers. The lowest 2 are held at the bulk's places. For this record DFT relaxed all but the 32 held atoms of the slab's 64 (Cu₆₄), in a periodic cell of 10.07 by 10.07 Å at 120° (0.88 nm²) that is 27.5 Å high.", "dft": "Plane-wave PAW DFT, with a cutoff of 540 eV (around which the plane waves fade out), a 4×4 mesh of k-points shifted from Γ by 0.5 and 0.5 of a step, Gaussian smearing of 0.2 eV and a dipole correction. Each gas is one molecule in a box, at the same cutoff. Structures were converged on r²SCAN+rVV10's own forces, to 0.03 eV/Å unless a doubt says otherwise, by our optimiser, in which a learned potential only chooses the next point. Each energy is then a single point with a search for lower electronic states, magnetic ones included. The values in optB88-vdW, rev-vdW-DF2 and RPBE are such single points on r²SCAN+rVV10's structures, and not those methods' own minima or saddles. RPBE has no dispersion term, so can put a state that dispersion binds, as it does a large adsorbed molecule, far too high. The values on a finer k-mesh are single points on the same structures.", "search_for_poses": "Poses of the whole molecule were proposed by the learned potential PET-MAD-S 1.6.0 and another learned potential, from 240 starts and by brief heating. DFT relaxed 6 of the lowest. The bound state is the lowest that stayed whole, of those and of the reactions' own starts, and a lower one may exist.", "search_for_reactions": "The sorts of reaction were chosen by rule, from the molecule's groups and the face's sites. Each was searched with the potential PET-MAD (PET-MAD-S 1.6, learned from r²SCAN without spin), with D3(BJ) added, from many docked starts at a few sites of each kind and from the lowest poses, by climbing from half-made bonds and by driving them. DFT followed the likeliest paths of the likeliest sorts, going by their tops and by how firmly their products are held. A product is its own path's, and a lower one may lie at another site. A saddle has a negative curvature in DFT, and was followed down on both sides. No barrier was searched for between the gas, the bound state and a path's own start. A lower path, or another reaction altogether, may exist.", "warnings": "The optimiser's points go through the program's interface for dynamics, which can warn of a trajectory's energy whenever the search jumps to an unrelated structure. A real change of electronic state at a given structure shows against its single point, and is then listed as a doubt.", "states": "All of these are r²SCAN+rVV10's, unless a key names another method. An atom's number is its place in the cell, and a bonded neighbour is any atom within about 1.3 times the sum of the covalent radii, which at a saddle can be a mere contact. Energies count from the surface before the step, with any arriving gas far away. An imaginary wavenumber is from DFT's curvature along a direction that the optimiser's model gave, so its size is a lower limit. Where a molecule has no bound empty level, its LUMO is a state of its box. A d band's centre is taken from 10 eV below the Fermi level to 5 eV above. The dipole is the whole cell's, and is positive where its positive end is on top. Lists of vibrations hold the other atoms still, and so can give a smaller imaginary one. Positions are those of the molecule and the atoms that hold it, with the vacuum along +z."}, "known_errors": ["This method's transition states missed our check against measurements: r²SCAN+rVV10 put 18 of 19, mostly of small molecules on silicon and metals, lower against the gas than experiments do, and was off by 0.38 eV on average (76% of their mean size, or 3.7 decades in a rate at 250 °C), and rev-vdW-DF2 by 0.30 eV (59%). A second check judged r²SCAN+rVV10's mean errors by pass marks that we fixed beforehand. Its measurements are mostly of small molecules, and its desorptions mostly of weakly bound ones, near 200 K. The 55 free-energy barriers to desorption from metals were 22% off, mostly too high, which passes, but is no better than guessing one value for all (rev-vdW-DF2 was 30% off, mostly too low, and misses). Without Au and Ag r²SCAN+rVV10's error is 32%, which would miss. The 31 on bare oxides and graphite were 18% off, which passes (rev-vdW-DF2 was 29% off, and misses). The 20 prefactors of desorption were 1.5 decades off, mostly too high, which only just passes, but is no better than guessing one value for all. The 16 free-energy barriers to a first reaction on metals were 26% off, mostly too low, which misses (rev-vdW-DF2 was 26% off, mostly too low, and misses). The 14 free-energy barriers to a layer's decomposition on metals were 51% off, mostly too high, which misses, and is no better than guessing one value for all (rev-vdW-DF2 was 50% off, and misses). The worst was four times too high, in a perfect layer that left its fragments no free site, and 3 more layers gave no value. The 10 chances that a precursor reacts at a collision were 4.2 decades off, too high in 8, which misses, and is no better than guessing one value for all (rev-vdW-DF2 was 4.0 decades off, too high in 8, and misses). About half of those references are our estimates from the dose that saturates a face, whereas the calculation is for its best site. The 12 chances that H₂ or CH₄ reacts at a collision with a metal were 1.6 decades off, too high in 12, which passes (rev-vdW-DF2 was 1.0 decades off, too high in 10, and passes). The 43 full layers' densities were 27% off, which misses. On metals the outcome was right for 42 of 43 molecules that react on heating, and 18 of 27 that leave whole, which misses. Another 5 of its slowest cases hadn't ended. No rate was checked for a precursor of Mo, Ru or Hf, on a native oxide, or for any precursor on a layer.", "In r²SCAN+rVV10, 39 bound states moved by 0.02 eV on average (1% of the binding), and by 0.2 eV at most. The tops of 34 fastest reactions moved by 0.11 eV (11% of the barrier): four were lower by 0.1 to 0.5 eV, and three were higher, the worst by 0.8 and 1.2 eV. Once a slower reaction's top fell by 0.5 eV, which made it the fastest. Both searches share their potentials and their rules for sites, so they can miss the same path.", "Outside the rates, energies are electronic ones, extrapolated to no smearing, with no zero-point, thermal or entropy terms and no spin–orbit coupling. They hold for this slab and coverage, and the slab's size wasn't varied for this case.", "The face is one ideal slab, without steps, defects or impurities other than any that its description names, and it carries one such molecule in each cell.", "These are calculated steps on ideal slabs, and no forecast of whether or where a film grows, even where the methods agree. A rule that we built on such steps called 22 of 50 published cases of selective deposition rightly (44%), where always saying “no selectivity” gets 25."], "binding": {"value": {"quantity": "adsorption energy, which is negative where it binds. With its sign turned it's the barrier to desorption, if none lies in the way of adsorption", "eV": {"r²SCAN+rVV10": -0.73, "optB88-vdW": -0.61, "rev-vdW-DF2": -0.47, "RPBE": 0.62, "r²SCAN+rVV10 on a finer k-mesh": -0.75}, "agreement": "The slab's 3 methods with dispersion agree on the sign, and span 0.26 eV, or 36% of r²SCAN+rVV10's value. RPBE, without dispersion, has the opposite sign to r²SCAN+rVV10."}, "relaxed_poses_above_the_lowest_in_r²SCAN+rVV10_eV": "0.00, 0.00, 0.00, 0.00, 0.01, 0.03. These are the relaxations' own energies, before any search for a lower magnetic state.", "held_by": "no bond or hydrogen bond, going by distances", "shortest_distances_Å": {"its O to the face's Cu": 2.27}, "states": {"the surface alone": {"bonded_neighbours_Å": {"Cu49": "9 Cu at 2.50 to 2.52", "Cu50": "9 Cu at 2.50 to 2.52"}, "bader_charges_e": {"Cu49": -0.03, "Cu50": -0.03}, "work_function_eV": 4.93, "d_band_centres_from_the_fermi_level_eV": {"Cu49": -2.64, "Cu50": -2.64}, "dipole_e_Å": 0.0}, "the free molecule": {"bonded_neighbours_Å": {"H66": "B65 1.19", "O67": "B65 1.36, C68 1.46", "O74": "B65 1.36, C71 1.46"}, "bader_charges_e": {"H66": -0.65, "O67": -1.34, "O74": -1.34}, "homo_lumo_gap_eV": {"r²SCAN+rVV10": 6.58}}, "the bound molecule": {"bonded_neighbours_Å": {"Cu49": "9 Cu at 2.53 to 2.55", "Cu50": "9 Cu at 2.50 to 2.55", "H66": "B65 1.20", "O67": "B65 1.35, C68 1.47", "O74": "B65 1.38, C71 1.48"}, "bader_charges_e": {"Cu49": 0.13, "Cu50": 0.02, "H66": -0.64, "O67": -1.33, "O74": -1.34, "sum over the atoms from the gas": -0.03}, "work_function_eV": 3.57, "dipole_e_Å": 0.67}}, "vibrations": {"method": "r²SCAN+rVV10, harmonic, with imaginary wavenumbers written as negative", "moving_atoms": "C6H13BO2", "zero_point_energy_less_the_reactants_eV": -0.02, "wavenumbers_per_cm": [3129, 3117, 3110, 3106, 3096, 3093, 3092, 3061, 3034, 3017, 3016, 2984, 2555, 1507, 1496, 1488, 1486, 1475, 1468, 1459, 1452, 1408, 1397, 1389, 1383, 1359, 1288, 1263, 1231, 1182, 1178, 1143, 1105, 1026, 1015, 1001, 961, 954, 938, 926, 837, 832, 765, 729, 666, 578, 521, 507, 437, 385, 367, 354, 324, 313, 301, 292, 280, 259, 232, 136, 91, 66, 46, 25, 21, -3]}, "positions_Å": "Cu49 0.00 5.81 12.23; Cu50 -1.28 8.02 12.15; B65 -0.93 7.13 14.97; H66 -1.19 8.10 14.33; O67 -1.31 6.97 16.26; C68 -0.98 5.59 16.63; C69 -0.58 5.56 18.09; C70 -2.23 4.77 16.38; C71 0.18 5.25 15.65; C72 0.26 3.79 15.26; C73 1.54 5.76 16.08; O74 -0.20 6.07 14.47; H75 -0.25 4.56 18.37; H76 -1.45 5.82 18.70; H77 0.21 6.28 18.30; H78 -3.06 5.21 16.94; H79 -2.50 4.77 15.32; H80 -2.10 3.73 16.70; H81 0.40 3.18 16.15; H82 -0.65 3.45 14.75; H83 1.11 3.61 14.60; H84 1.50 6.81 16.39; H85 1.94 5.16 16.91; H86 2.23 5.68 15.24"}, "reactions": [{"sort": "scission of its B–H bond", "equation": "HBpin → B(pin)* + H*", "reacting_bonds": {"where_the_path's_search_began": "with the molecule's B brought to a Cu atom bonded to nine Cu, and its H to a Cu atom bonded to nine Cu", "bonds_to_break": ["B65–H66"], "pairs_that_the_search_drew_together": ["B65–Cu64", "H66–Cu49"]}, "outcome": "One saddle was found on the path.", "values": [{"quantity": "barrier, from the bound molecule to the highest saddle", "eV": {"r²SCAN+rVV10": 0.36, "optB88-vdW": 0.64, "rev-vdW-DF2": 0.51, "RPBE": 0.64, "r²SCAN+rVV10 on a finer k-mesh": 0.31}, "agreement": "The slab's 3 methods with dispersion span 0.28 eV, or 78% of r²SCAN+rVV10's value."}, {"quantity": "energy of the highest saddle, from the reactants apart", "eV": {"r²SCAN+rVV10": -0.37, "optB88-vdW": 0.03, "rev-vdW-DF2": 0.04, "RPBE": 1.26, "r²SCAN+rVV10 on a finer k-mesh": -0.44}, "agreement": "The slab's 3 methods with dispersion disagree on the sign, and span 0.41 eV, or 111% of r²SCAN+rVV10's value. RPBE, without dispersion, has the opposite sign to r²SCAN+rVV10."}, {"quantity": "reaction energy with all the products on the surface, from the reactants apart", "eV": {"r²SCAN+rVV10": -0.8, "optB88-vdW": -0.42, "rev-vdW-DF2": -0.39, "RPBE": 0.74, "r²SCAN+rVV10 on a finer k-mesh": -0.85}, "agreement": "The slab's 3 methods with dispersion agree on the sign, and span 0.41 eV, or 51% of r²SCAN+rVV10's value. RPBE, without dispersion, has the opposite sign to r²SCAN+rVV10."}], "states": [{"state": "the path's start", "is": "a minimum", "energy_eV": -0.72, "lengths_Å": {"B65–H66": 1.2, "B65–Cu64": 3.18, "H66–Cu49": 2.18}, "bonded_neighbours_Å": {"Cu49": "9 Cu at 2.50 to 2.55", "Cu64": "9 Cu at 2.52 to 2.55", "B65": "H66 1.20, O67 1.35, O74 1.38", "H66": "B65 1.20"}, "bader_charges_e": {"Cu49": 0.02, "Cu64": 0.13, "B65": 2.22, "H66": -0.64, "sum over the atoms from the gas": -0.03}, "work_function_eV": 3.58, "dipole_e_Å": 0.66}, {"state": "the saddle", "is": "a saddle", "energy_eV": -0.37, "lengths_Å": {"B65–H66": 1.7, "B65–Cu64": 2.59, "H66–Cu49": 1.58}, "imaginary_wavenumber_per_cm": 679, "bonded_neighbours_Å": {"Cu49": "H66 1.58, B65 2.01, 9 Cu at 2.48 to 2.63", "Cu64": "O74 2.14, 9 Cu at 2.47 to 2.63", "B65": "O67 1.37, O74 1.40, Cu49 2.01", "H66": "Cu49 1.58"}, "bader_charges_e": {"Cu49": -0.01, "Cu64": 0.16, "B65": 1.62, "H66": -0.24, "sum over the atoms from the gas": -0.23}, "work_function_eV": 3.57, "dipole_e_Å": 0.66, "other_bonds_since_the_reactants": "Cu64–O74 formed"}, {"state": "the path's end", "is": "a minimum", "energy_eV": -0.8, "lengths_Å": {"B65–H66": 2.87, "B65–Cu64": 2.64, "H66–Cu49": 1.73}, "bonded_neighbours_Å": {"Cu49": "H66 1.73, B65 2.20, 9 Cu at 2.47 to 2.59", "Cu64": "O74 2.20, 9 Cu at 2.48 to 2.60", "B65": "O67 1.37, O74 1.40, Cu61 2.09, Cu49 2.20", "H66": "Cu53 1.70, Cu49 1.73, Cu52 1.74"}, "bader_charges_e": {"Cu49": 0.1, "Cu64": 0.17, "B65": 1.48, "H66": -0.31, "sum over the atoms from the gas": -0.42}, "work_function_eV": 3.66, "dipole_e_Å": 0.62, "other_bonds_since_the_reactants": "Cu49–B65, Cu52–H66, Cu53–H66, Cu61–B65 and Cu64–O74 formed"}], "vibrations_at_its_top": {"method": "r²SCAN+rVV10, harmonic, with imaginary wavenumbers written as negative", "moving_atoms": "C6H13BO2", "zero_point_energy_less_the_reactants_eV": -0.16, "wavenumbers_per_cm": [3130, 3112, 3111, 3109, 3104, 3103, 3095, 3079, 3032, 3024, 3020, 2998, 1516, 1509, 1495, 1492, 1485, 1473, 1469, 1464, 1456, 1408, 1398, 1387, 1384, 1283, 1264, 1259, 1224, 1178, 1158, 1114, 1052, 1015, 1004, 961, 950, 935, 927, 831, 802, 757, 671, 578, 543, 517, 495, 423, 399, 386, 367, 345, 321, 309, 292, 282, 239, 228, 151, 119, 99, 69, 38, 23, 11, -680]}, "positions_Å": {"the saddle": "Cu49 -0.02 5.87 12.16; Cu64 -1.31 3.59 12.16; B65 -0.66 5.31 13.98; H66 0.92 5.50 13.38; O67 -0.96 6.05 15.09; C68 -1.64 5.17 16.04; C69 -1.28 5.61 17.44; C70 -3.13 5.33 15.79; C71 -1.11 3.75 15.65; C72 -2.10 2.62 15.80; C73 0.24 3.41 16.27; O74 -0.83 3.94 14.22; H75 -1.70 4.93 18.18; H76 -1.68 6.61 17.62; H77 -0.20 5.65 17.58; H78 -3.39 6.39 15.86; H79 -3.41 4.99 14.79; H80 -3.72 4.78 16.52; H81 -2.38 2.50 16.85; H82 -2.99 2.79 15.21; H83 -1.64 1.69 15.46; H84 0.95 4.23 16.15; H85 0.13 3.19 17.34; H86 0.64 2.53 15.77", "the path's end": "Cu49 -0.04 5.84 12.24; Cu52 1.28 3.64 12.16; Cu53 2.51 5.82 12.17; Cu61 -2.51 5.87 12.13; Cu64 -1.28 3.57 12.18; B65 -1.45 5.56 13.91; H66 1.27 5.10 13.09; O67 -1.46 6.36 15.02; C68 -1.77 5.52 16.18; C69 -1.06 6.10 17.38; C70 -3.29 5.58 16.35; C71 -1.27 4.12 15.73; C72 -2.06 2.94 16.25; C73 0.22 3.91 15.94; O74 -1.48 4.20 14.28; H75 -1.21 5.45 18.25; H76 -1.48 7.08 17.61; H77 0.00 6.21 17.20; H78 -3.59 6.63 16.44; H79 -3.80 5.16 15.48; H80 -3.61 5.05 17.24; H81 -2.01 2.89 17.34; H82 -3.11 3.00 15.95; H83 -1.64 2.01 15.85; H84 0.80 4.76 15.58; H85 0.45 3.75 17.00; H86 0.54 3.03 15.39"}}, {"sort": "scission of one of its C–H bonds", "equation": "HBpin → C₆H₁₂BO₂* + H*, by C–H scission", "reacting_bonds": {"where_the_path's_search_began": "at a C bonded to one C and three H, over one Cu atom", "bonds_to_break": ["C72–H83"], "pairs_that_the_search_drew_together": ["H83–Cu58", "C72–Cu58"]}, "outcome": "One saddle was found on the path.", "values": [{"quantity": "barrier, from the bound molecule to the highest saddle", "eV": {"r²SCAN+rVV10": 1.39, "optB88-vdW": 1.53, "rev-vdW-DF2": 1.44, "RPBE": 1.74, "r²SCAN+rVV10 on a finer k-mesh": 1.35}, "agreement": "The slab's 3 methods with dispersion span 0.14 eV, or 10% of r²SCAN+rVV10's value."}, {"quantity": "energy of the highest saddle, from the reactants apart", "eV": {"r²SCAN+rVV10": 0.66, "optB88-vdW": 0.93, "rev-vdW-DF2": 0.98, "RPBE": 2.36, "r²SCAN+rVV10 on a finer k-mesh": 0.61}, "agreement": "The slab's 3 methods with dispersion agree on the sign, and span 0.32 eV, or 48% of r²SCAN+rVV10's value. RPBE, without dispersion, has the same sign as r²SCAN+rVV10."}, {"quantity": "reaction energy with all the products on the surface, from the reactants apart", "eV": {"r²SCAN+rVV10": -0.07, "optB88-vdW": 0.33, "rev-vdW-DF2": 0.39, "RPBE": 1.9, "r²SCAN+rVV10 on a finer k-mesh": -0.09}, "agreement": "The slab's 3 methods with dispersion disagree on the sign, and span 0.46 eV, about a value near zero. RPBE, without dispersion, has the opposite sign to r²SCAN+rVV10."}], "states": [{"state": "the saddle", "is": "a saddle", "energy_eV": 0.66, "lengths_Å": {"C72–H83": 1.74, "H83–Cu58": 1.61, "C72–Cu58": 2.16}, "imaginary_wavenumber_per_cm": 950, "bonded_neighbours_Å": {"Cu58": "H83 1.61, C72 2.16, 9 Cu at 2.53 to 2.59", "C72": "H82 1.09, H81 1.09, C71 1.50, Cu58 2.16", "H83": "Cu58 1.61, Cu53 1.85"}, "bader_charges_e": {"Cu58": 0.17, "C72": -0.18, "H83": -0.11, "sum over the atoms from the gas": -0.3}, "work_function_eV": 3.75, "dipole_e_Å": 0.58, "other_bonds_since_the_reactants": "Cu53–H83 and Cu57–O74 formed"}, {"state": "the path's end", "is": "a minimum", "energy_eV": -0.07, "lengths_Å": {"C72–H83": 3.15, "H83–Cu58": 1.74, "C72–Cu58": 2.36}, "bonded_neighbours_Å": {"Cu58": "H83 1.74, C72 2.36, 9 Cu at 2.44 to 2.61", "C72": "H82 1.10, H81 1.10, C71 1.52, Cu62 2.12, Cu58 2.36", "H83": "Cu54 1.69, Cu53 1.71, Cu58 1.74"}, "bader_charges_e": {"Cu58": 0.21, "C72": -0.31, "H83": -0.32, "sum over the atoms from the gas": -0.71}, "work_function_eV": 3.94, "dipole_e_Å": 0.49, "other_bonds_since_the_reactants": "Cu53–H83, Cu54–H83, Cu57–O74 and Cu62–C72 formed"}]}], "rates": {"about": "Rates are by transition-state theory, from each named method's energies on r²SCAN+rVV10's structures, with a value for each temperature. The spread is the range of the methods' logarithms. rev-vdW-DF2 and optB88-vdW are close kin, so their agreement shows little. Gases are ideal, with their translation, rigid rotation, symmetry number and spin. Calculated vibrations are r²SCAN+rVV10's harmonic ones, of the whole molecule and of the surface's light atoms that it engages. A small imaginary one counts as real, and any under 50 cm⁻¹ is raised to that. Estimated vibrations come from a rule of ours, which turns a gas's rigid motions into soft vibrations and is fitted to calculated ones, so their prefactors are only typical ones. On 919 calculated states, most of them outside that fit, it misses the free energy's thermal part by 12% on average (about 13-fold in a rate at 280 °C), and by far more with bulky ligands, so it's shifted to match a like calculated state where there is one. Every site is taken to cover 0.2 nm², to match the calculated one, to ignore its neighbours and to trap each molecule that strikes it while it's empty. Desorption follows from that by detailed balance. “At once” marks a constant over kT/h, about 10¹³ s⁻¹, where this theory fails and no spread is given. A reaction's rate is how fast an unreacted site is converted for good, if that were its only reaction. A product can fall back until its by-product leaves, or until a further step uses it up, which is assumed to take a second. Only the time that a site spends unreacted is counted, so a rate can exceed that step's. An H atom that splits off an arriving molecule on a metal is assumed not to return. The rate includes the wait for a molecule, so it can't exceed the collisions, and methods that all reach that limit may still differ on the barrier. Tunnelling, other conformers and a weakly bound molecule's free gliding are left out, so the spread isn't the whole error. These are single steps on an ideal face, and not rates of growth.", "celsius": [150, 250, 350, 450], "gas_pressure_Pa": 10, "log10_collisions_with_a_site_per_second": [4.4, 4.3, 4.3, 4.2], "the_whole_molecule": {"vibrations": "calculated", "entropy_of_adsorption_J_per_mol_K_at_250_C_and_1_bar": -162, "desorption": {"log10_prefactor_per_second_at_250_C": 16.5, "arrhenius_activation_energy_eV_at_250_C": {"r²SCAN+rVV10": 0.65, "rev-vdW-DF2": 0.39, "optB88-vdW": 0.53}, "log10_rate_constant_per_second": {"r²SCAN+rVV10": [8.8, 10.3, 11.3, 12.0], "rev-vdW-DF2": [11.9, 12.8, "at once", "at once"], "optB88-vdW": [10.2, 11.4, 12.2, 12.8], "spread": [3.1, 2.5, null, null]}}, "log10_share_of_sites_taken_if_it_did_not_react": {"r²SCAN+rVV10": [-4.4, -6.0, -7.0, -7.7], "rev-vdW-DF2": [-7.6, -8.5, -9.1, -9.5], "optB88-vdW": [-5.9, -7.1, -8.0, -8.6], "spread": [3.2, 2.5, 2.1, 1.8]}}, "reactions": [{"equation": "HBpin → B(pin)* + H*", "note": "By r²SCAN+rVV10 at 150 °C its H could return within a second, so its rate holds only if that H is carried off.", "vibrations": "calculated", "over_its_transition_state_from_the_bound_molecule": {"log10_prefactor_per_second_at_250_C": 13.0, "arrhenius_activation_energy_eV_at_250_C": {"r²SCAN+rVV10": 0.25, "rev-vdW-DF2": 0.4, "optB88-vdW": 0.54}, "log10_rate_constant_per_second": {"r²SCAN+rVV10": [10.0, 10.6, 11.0, 11.3], "rev-vdW-DF2": [8.2, 9.1, 9.8, 10.2], "optB88-vdW": [6.7, 7.9, 8.7, 9.3], "spread": [3.3, 2.7, 2.3, 2.0]}}, "log10_reverse_rate_constant_per_second": {"r²SCAN+rVV10": [8.4, 9.3, 10.0, 10.5], "rev-vdW-DF2": [8.4, 9.3, 10.0, 10.4], "optB88-vdW": [8.2, 9.2, 9.9, 10.4], "spread": [0.2, 0.1, 0.1, 0.1]}, "log10_chance_that_a_colliding_molecule_reacts_before_it_leaves": {"r²SCAN+rVV10": [0.0, -0.2, -0.5, -0.8], "rev-vdW-DF2": [-3.7, -3.7, -3.6, -3.5], "optB88-vdW": [-3.5, -3.6, -3.5, -3.5], "spread": [3.7, 3.5, 3.1, 2.7]}, "log10_rate_per_site_per_second_if_it_were_the_only_reaction": {"r²SCAN+rVV10": [4.3, 4.1, 3.8, 3.5], "rev-vdW-DF2": [0.7, 0.6, 0.7, 0.7], "optB88-vdW": [0.8, 0.7, 0.7, 0.8], "spread": [3.6, 3.5, 3.1, 2.8]}}, {"equation": "HBpin → C₆H₁₂BO₂* + H*, by C–H scission", "note": "By r²SCAN+rVV10 at 150 °C its H could return within a second, so its rate holds only if that H is carried off.", "vibrations": "calculated and estimated", "over_its_transition_state_from_the_bound_molecule": {"log10_prefactor_per_second_at_250_C": 13.0, "log10_rate_constant_per_second": {"r²SCAN+rVV10": [-2.2, 0.7, 2.7, 4.1], "rev-vdW-DF2": [-3.0, 0.1, 2.2, 3.7], "optB88-vdW": [-4.0, -0.8, 1.5, 3.1], "spread": [1.8, 1.5, 1.2, 1.0]}}, "log10_rate_per_site_per_second_if_it_were_the_only_reaction": {"r²SCAN+rVV10": [-6.7, -5.3, -4.3, -3.6], "rev-vdW-DF2": [-10.5, -8.4, -6.9, -5.9], "optB88-vdW": [-9.9, -7.9, -6.5, -5.5], "spread": [3.8, 3.1, 2.6, 2.3]}}]}, "run_times": ["placing of the adsorbate's starts, by geometry alone: 3 s on 4 vCPUs (AMD EPYC).", "relaxations with a learned potential, and not DFT, 2 runs (86 atoms): 1 to 27 s each on one shared H100.", "anneals by molecular dynamics, and relaxations with a learned potential, and not DFT, 3 runs (86 atoms): 39 to 59 s each on one shared H100.", "search for poses with the learned potential PET-MAD-S 1.6.0 and D3 (86 atoms): 883 s on 16 vCPUs (Intel Xeon).", "r²SCAN+rVV10 relaxation, with the learned potential PET-MAD choosing the steps, 9 runs (64 to 86 atoms): 85 to 2,069 s each on 16 vCPUs (AMD EPYC, Intel Xeon).", "r²SCAN+rVV10 single point, with a search for lower electronic states, 10 runs (64 to 86 atoms): 660 to 3,069 s each on 16 vCPUs (AMD EPYC, Intel Xeon).", "r²SCAN+rVV10 relaxation of a molecule in the DFT code, with the learned potential PET-MAD choosing the steps (22 atoms): 32 s on 8 vCPUs (AMD EPYC).", "r²SCAN+rVV10 single point of a molecule in the DFT code, with a search for lower electronic states, 2 runs (22 atoms): 30 to 33 s each on 8 vCPUs (AMD EPYC).", "search for the step's paths with the learned potential PET-MAD and D3(BJ), 2 runs (86 atoms): 647 to 1,149 s each on 16 vCPUs (Intel Xeon).", "r²SCAN+rVV10 search for saddles and their ends in the DFT code, with the learned potential PET-MAD choosing the steps, 2 runs (86 atoms): 1,378 to 2,247 s each on 32 vCPUs (AMD EPYC).", "rev-vdW-DF2 single point of a molecule in the DFT code, with a search for lower electronic states (22 atoms): 24 s on 8 vCPUs (AMD EPYC).", "optB88-vdW single point of a molecule in the DFT code, with a search for lower electronic states (22 atoms): 23 s on 8 vCPUs (AMD EPYC).", "RPBE single point of a molecule in the DFT code, with a search for lower electronic states (22 atoms): 15 s on 8 vCPUs (AMD EPYC).", "rev-vdW-DF2 single point, with a search for lower electronic states, 2 runs (64 to 86 atoms): 259 to 429 s each on 16 vCPUs (AMD EPYC).", "optB88-vdW single point, with a search for lower electronic states, 2 runs (64 to 86 atoms): 250 to 423 s each on 16 vCPUs (AMD EPYC).", "RPBE single point, with a search for lower electronic states, 2 runs (64 to 86 atoms): 344 to 622 s each on 16 vCPUs (Intel Xeon).", "r²SCAN+rVV10 single point, with a search for lower electronic states, 2 runs (64 to 86 atoms): 1,101 to 1,147 s each on 32 vCPUs (Intel Xeon).", "rev-vdW-DF2 single points on 3 structures in the DFT code, with a search for lower electronic states, 2 runs (86 atoms): 1,924 to 1,926 s each on 16 vCPUs (AMD EPYC).", "optB88-vdW single points on 3 structures in the DFT code, with a search for lower electronic states, 2 runs (86 atoms): 1,304 to 2,360 s each on 16 vCPUs (AMD EPYC, Intel Xeon).", "RPBE single points on 3 structures in the DFT code, with a search for lower electronic states, 2 runs (86 atoms): 1,259 to 1,861 s each on 16 vCPUs (AMD EPYC).", "r²SCAN+rVV10 single points on 3 structures in the DFT code, with a search for lower electronic states, 2 runs (86 atoms): 1,712 to 2,315 s each on 32 vCPUs (AMD EPYC).", "r²SCAN+rVV10 force constants by finite differences in the DFT code, 6 runs (86 atoms): 3,318 to 10,764 s each on 16 vCPUs (AMD EPYC, Intel Xeon).", "r²SCAN+rVV10 force constants by finite differences in the DFT code (22 atoms): 906 s on 8 vCPUs (AMD EPYC)."]}